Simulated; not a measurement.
{"series": "Ions by the loss of O from Sb(O)X, in the gas", "what_changes": "the ligand X", "about": "These values are gathered from the members' own records, and the series may have further members that aren't given here. A pair of members is compared in the methods that have both. The methods disagree on it if two put it in opposite orders, each by more than any stated margin, and it's otherwise too close to tell if one is within that margin. Signs are counted likewise. A percentage is null where the mean size is within the margin. Agreement between methods doesn't show that they're right.", "quantities": [{"quantity": "the threshold at 0 K of dissociative attachment, with the electron on what is lost, in eV", "methods_and_checks": ["A threshold is the least energy that an electron has to bring for the parts at rest, with no barrier or resonance calculated, and a negative one means that the step gives out energy. Single points in PySCF, in a triple-zeta basis with diffuse functions (quadruple zeta for CCSD(T)), on ωB97X-D3(BJ) structures, with a shared spin–orbit shift and, unless the value is vertical, zero-point energy. A member may never have been made. Each ion has the lowest form that any start reached. Other isomers weren't searched for, and may lie lower. Thresholds of attachment aren't checked against measurements."], "members": [{"member": "e⁻ + SbOF → SbF + O⁻ (X = F)", "ωB97M-V": 3.12, "PBE0-D3(BJ)": 3.13, "r²SCAN-D4": 3.25, "B2GP-PLYP-D3(BJ)": 3.38, "CCSD(T)": 3.39}, {"member": "e⁻ + SbOCl → SbCl + O⁻ (X = Cl)", "ωB97M-V": 2.87, "PBE0-D3(BJ)": 2.9, "r²SCAN-D4": 3.03, "B2GP-PLYP-D3(BJ)": 3.15, "CCSD(T)": 3.15}, {"member": "e⁻ + SbOBr → SbBr + O⁻ (X = Br)", "ωB97M-V": 2.81, "PBE0-D3(BJ)": 2.85, "r²SCAN-D4": 2.98, "B2GP-PLYP-D3(BJ)": 3.1, "CCSD(T)": 3.09}, {"member": "e⁻ + SbO(OH) → Sb(OH) + O⁻ (X = OH, hydroxo)", "ωB97M-V": 3.24, "PBE0-D3(BJ)": 3.24, "r²SCAN-D4": 3.36, "B2GP-PLYP-D3(BJ)": 3.47, "CCSD(T)": 3.48}], "agreement": {"margin": 0.05, "all methods": {"on_each_member's_sign": {"agree": 4, "disagree": 0}, "on_each_pair's_order": {"agree": 5, "disagree": 0, "too_close_to_tell": 1}}, "PBE0-D3(BJ) against ωB97M-V": {"on_each_member's_sign": {"agree": 4, "disagree": 0}, "on_each_pair's_order": {"agree": 5, "disagree": 0, "too_close_to_tell": 1}, "mean_difference": 0.02, "mean_absolute_difference_as_percent_of_the_mean_size": 0.7, "mean_absolute_difference_in_changes_between_members_as_percent_of_their_mean_size": 9.1}, "r²SCAN-D4 against ωB97M-V": {"on_each_member's_sign": {"agree": 4, "disagree": 0}, "on_each_pair's_order": {"agree": 5, "disagree": 0, "too_close_to_tell": 1}, "mean_difference": 0.145, "mean_absolute_difference_as_percent_of_the_mean_size": 4.8, "mean_absolute_difference_in_changes_between_members_as_percent_of_their_mean_size": 11.7}, "B2GP-PLYP-D3(BJ) against ωB97M-V": {"on_each_member's_sign": {"agree": 4, "disagree": 0}, "on_each_pair's_order": {"agree": 5, "disagree": 0, "too_close_to_tell": 1}, "mean_difference": 0.265, "mean_absolute_difference_as_percent_of_the_mean_size": 8.8, "mean_absolute_difference_in_changes_between_members_as_percent_of_their_mean_size": 13.0}, "CCSD(T) against ωB97M-V": {"on_each_member's_sign": {"agree": 4, "disagree": 0}, "on_each_pair's_order": {"agree": 6, "disagree": 0}, "mean_difference": 0.267, "mean_absolute_difference_as_percent_of_the_mean_size": 8.9, "mean_absolute_difference_in_changes_between_members_as_percent_of_their_mean_size": 8.4}}}, {"quantity": "the threshold at 0 K of dissociative ionisation, in eV", "methods_and_checks": ["A threshold is the least energy that an electron has to bring for the parts at rest, with no barrier or resonance calculated, and a negative one means that the step gives out energy. Single points in PySCF, in a triple-zeta basis with diffuse functions (quadruple zeta for CCSD(T)), on ωB97X-D3(BJ) structures, with a shared spin–orbit shift and, unless the value is vertical, zero-point energy. A member may never have been made. Each ion has the lowest form that any start reached. Other isomers weren't searched for, and may lie lower. The check that follows covers only the members that are marked as within it. On 16 measured thresholds of dissociative ionisation (of halomethanes, three hydrides and three carbonyls), ωB97M-V is off by a mean of 0.25 eV (2.1%), which passes the limit of 3% that was set beforehand, as do its trends."], "members": [{"member": "e⁻ + SbOF → SbF⁺ + O + 2 e⁻ (X = F)", "ωB97M-V": 13.16, "PBE0-D3(BJ)": 13.17, "r²SCAN-D4": 13.47, "B2GP-PLYP-D3(BJ)": 13.33, "CCSD(T)": 13.38}, {"member": "e⁻ + SbOCl → SbCl⁺ + O + 2 e⁻ (X = Cl)", "ωB97M-V": 12.69, "PBE0-D3(BJ)": 12.69, "r²SCAN-D4": 12.99, "B2GP-PLYP-D3(BJ)": 12.87, "CCSD(T)": 12.93}, {"member": "e⁻ + SbOBr → SbBr⁺ + O + 2 e⁻ (X = Br)", "ωB97M-V": 12.49, "PBE0-D3(BJ)": 12.47, "r²SCAN-D4": 12.78, "B2GP-PLYP-D3(BJ)": 12.65, "CCSD(T)": 12.71}, {"member": "e⁻ + SbO(OH) → Sb(OH)⁺ + O + 2 e⁻ (X = OH, hydroxo)", "ωB97M-V": 12.64, "PBE0-D3(BJ)": 12.63, "r²SCAN-D4": 12.92, "B2GP-PLYP-D3(BJ)": 12.77, "CCSD(T)": 12.84}], "agreement": {"margin": 0.05, "all methods": {"on_each_member's_sign": {"agree": 4, "disagree": 0}, "on_each_pair's_order": {"agree": 5, "disagree": 0, "too_close_to_tell": 1}}, "PBE0-D3(BJ) against ωB97M-V": {"on_each_member's_sign": {"agree": 4, "disagree": 0}, "on_each_pair's_order": {"agree": 5, "disagree": 0, "too_close_to_tell": 1}, "mean_difference": -0.005, "mean_absolute_difference_as_percent_of_the_mean_size": 0.1, "mean_absolute_difference_in_changes_between_members_as_percent_of_their_mean_size": 4.9}, "r²SCAN-D4 against ωB97M-V": {"on_each_member's_sign": {"agree": 4, "disagree": 0}, "on_each_pair's_order": {"agree": 5, "disagree": 0, "too_close_to_tell": 1}, "mean_difference": 0.295, "mean_absolute_difference_as_percent_of_the_mean_size": 2.3, "mean_absolute_difference_in_changes_between_members_as_percent_of_their_mean_size": 4.9}, "B2GP-PLYP-D3(BJ) against ωB97M-V": {"on_each_member's_sign": {"agree": 4, "disagree": 0}, "on_each_pair's_order": {"agree": 5, "disagree": 0, "too_close_to_tell": 1}, "mean_difference": 0.16, "mean_absolute_difference_as_percent_of_the_mean_size": 1.3, "mean_absolute_difference_in_changes_between_members_as_percent_of_their_mean_size": 7.8}, "CCSD(T) against ωB97M-V": {"on_each_member's_sign": {"agree": 4, "disagree": 0}, "on_each_pair's_order": {"agree": 5, "disagree": 0, "too_close_to_tell": 1}, "mean_difference": 0.22, "mean_absolute_difference_as_percent_of_the_mean_size": 1.7, "mean_absolute_difference_in_changes_between_members_as_percent_of_their_mean_size": 5.8}}}, {"quantity": "the threshold at 0 K of dissociative attachment, with the electron on what remains, in eV", "methods_and_checks": ["A threshold is the least energy that an electron has to bring for the parts at rest, with no barrier or resonance calculated, and a negative one means that the step gives out energy. Single points in PySCF, in a triple-zeta basis with diffuse functions (quadruple zeta for CCSD(T)), on ωB97X-D3(BJ) structures, with a shared spin–orbit shift and, unless the value is vertical, zero-point energy. A member may never have been made. Each ion has the lowest form that any start reached. Other isomers weren't searched for, and may lie lower. Thresholds of attachment aren't checked against measurements."], "members": [{"member": "e⁻ + SbOF → SbF⁻ + O (X = F)", "ωB97M-V": 3.27, "PBE0-D3(BJ)": 3.23, "r²SCAN-D4": 3.5, "B2GP-PLYP-D3(BJ)": 3.53, "CCSD(T)": 3.51}, {"member": "e⁻ + SbOCl → SbCl⁻ + O (X = Cl)", "ωB97M-V": 2.78, "PBE0-D3(BJ)": 2.78, "r²SCAN-D4": 3.06, "B2GP-PLYP-D3(BJ)": 3.06, "CCSD(T)": 3.03}, {"member": "e⁻ + SbOBr → SbBr⁻ + O (X = Br)", "ωB97M-V": 2.66, "PBE0-D3(BJ)": 2.67, "r²SCAN-D4": 2.96, "B2GP-PLYP-D3(BJ)": 2.95, "CCSD(T)": 2.9}, {"member": "e⁻ + SbO(OH) → Sb(OH)⁻ + O (X = OH, hydroxo)", "ωB97M-V": 3.62, "PBE0-D3(BJ)": 3.56, "r²SCAN-D4": 3.82, "B2GP-PLYP-D3(BJ)": 3.85, "CCSD(T)": 3.81}], "agreement": {"margin": 0.05, "all methods": {"on_each_member's_sign": {"agree": 4, "disagree": 0}, "on_each_pair's_order": {"agree": 6, "disagree": 0}}, "PBE0-D3(BJ) against ωB97M-V": {"on_each_member's_sign": {"agree": 4, "disagree": 0}, "on_each_pair's_order": {"agree": 6, "disagree": 0}, "mean_difference": -0.0225, "mean_absolute_difference_as_percent_of_the_mean_size": 0.9, "mean_absolute_difference_in_changes_between_members_as_percent_of_their_mean_size": 7.4}, "r²SCAN-D4 against ωB97M-V": {"on_each_member's_sign": {"agree": 4, "disagree": 0}, "on_each_pair's_order": {"agree": 6, "disagree": 0}, "mean_difference": 0.252, "mean_absolute_difference_as_percent_of_the_mean_size": 8.2, "mean_absolute_difference_in_changes_between_members_as_percent_of_their_mean_size": 10.4}, "B2GP-PLYP-D3(BJ) against ωB97M-V": {"on_each_member's_sign": {"agree": 4, "disagree": 0}, "on_each_pair's_order": {"agree": 6, "disagree": 0}, "mean_difference": 0.265, "mean_absolute_difference_as_percent_of_the_mean_size": 8.6, "mean_absolute_difference_in_changes_between_members_as_percent_of_their_mean_size": 5.9}, "CCSD(T) against ωB97M-V": {"on_each_member's_sign": {"agree": 4, "disagree": 0}, "on_each_pair's_order": {"agree": 6, "disagree": 0}, "mean_difference": 0.23, "mean_absolute_difference_as_percent_of_the_mean_size": 7.5, "mean_absolute_difference_in_changes_between_members_as_percent_of_their_mean_size": 5.3}}}]}